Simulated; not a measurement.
{"formula": "Ca3IrC4", "space_group": "C2/m", "property": "Bader charges", "method": {"name": "r²SCAN, with Bader's analysis of the density", "program": "our DFT code", "known_error": "In our tests on over 100 crystals, our DFT code's and VASP's mean charges of an element differed by 0.01 e in the median, and by about 0.3 e at most, in perchlorates, where our DFT code's match a calculation with all the electrons."}, "notes": ["Sites are numbered by element in the order of the structure's list, and are given only where an element's atoms differ by 0.05 e or more.", "A Bader charge is not an oxidation state: in a salt it's usually smaller, and in an alloy it also counts how the atoms share the space.", "Our own script averages the atoms' charges, and gives any maximum of the density on a bond between two like atoms of a non-metal or metalloid to those atoms.", "Electrons between the atoms, as in an electride, count as an atom's unless the density has a maximum there.", "The values leave out spin–orbit coupling."], "values": {"mean_charges_e": {"Ca": 1.45, "Ir": -0.77, "C": -0.9}, "charges_of_unlike_sites_e": {"C1": -0.81, "C2": -0.99}, "mean_basin_volumes_Å3": {"Ca": 13.3, "Ir": 25.2, "C": 16.0}}, "structure": {"cell": {"a": 15.424, "b": 3.635, "c": 4.753, "beta": 104.25}, "sites": [["Ca", "2a", 0, 0, 0], ["Ca", "4i", 0.1687, 0, 0.7116], ["Ir", "2d", 0, 0.5, 0.5], ["C", "4i", 0.3383, 0, 0.827], ["C", "4i", 0.3988, 0, 0.6813]], "relaxed_in": "r²SCAN", "starting_structure": "a calculated one from the Alexandria database"}, "ground_state": {"method": "r²SCAN", "program": "our DFT code", "energy_above_hull_meV_per_atom": 32, "magnetic_order": "none"}, "run_times": {"this_property": ["Our DFT code, r²SCAN single point with Bader charges (8 atoms, 825 k-points): 6 s on 16 vCPUs (AMD EPYC)."]}}